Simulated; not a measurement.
{"formula": "Sc2Pt4GaGe", "space_group": "Amm2", "property": "orbital make-up of the electronic states", "method": {"name": "r²SCAN, with Löwdin's projections of the states", "program": "our DFT code", "known_error": "In our tests on 61 crystals, our DFT code and VASP agreed within 0.05 eV on a centre and 1 point on a share nine times in ten, but another choice of orbitals often changes a share by 10 to 60% of itself, and typically moves a centre by 0.1 eV, or by 0.3 for an early metal's d and 0.7 for a metal's p."}, "notes": ["Our DFT code projects the states on free atoms' orbitals, made orthogonal by Löwdin's method, and our own script averages over energy, so counts and shares are approximate.", "A shell's centre is the mean energy of the middle 80% of its filled states, over all its element's atoms, and its marks are the means around their 10% and 90% points. Its count includes its share of the bonds, so a formally empty shell has one too.", "Energies are from the Fermi level, and states are counted down to −12 eV, or −17 for Sc 3d, Ga 4s, Ga 4p, Ge 4s and Ge 4p. A shell may have gaps between its marks, so its centre is a mean and needn't be a level. Weight in a distant band can pull a mark far out, and the centre too.", "Densities of states are of both spins, and are converged to about 5%, except beside narrow peaks and in dips. Those at the Fermi level are averaged over about 0.1 eV, so beside a steep edge they take in its tail.", "The rest of the states lies in shells that aren't named, such as most elements' outer s, or in no orbital, as between the atoms. Most metals' empty p shells aren't projected on, so their neighbours' counts and shares take in part of that weight.", "The d shell of Sc is wide enough to take in part of the neighbours' states, so its weight in the filled states and at the Fermi level can be too high.", "These states are calculated without spin–orbit coupling, which would split Pt 5d."], "values": {"filled_shells": {"Sc 3d": {"electrons_per_atom": 1.8, "centre_eV": -2.61, "lower_mark_eV": -5.8, "upper_mark_eV": -0.4}, "Pt 5d": {"electrons_per_atom": 9.0, "centre_eV": -3.57, "lower_mark_eV": -5.4, "upper_mark_eV": -1.7}, "Ga 4s": {"electrons_per_atom": 1.3, "centre_eV": -7.17, "lower_mark_eV": -9.2, "upper_mark_eV": -1.4}, "Ga 4p": {"electrons_per_atom": 2.4, "centre_eV": -3.88, "lower_mark_eV": -6.9, "upper_mark_eV": -0.6}, "Ge 4s": {"electrons_per_atom": 1.5, "centre_eV": -9.51, "lower_mark_eV": -11.3, "upper_mark_eV": -2.2}, "Ge 4p": {"electrons_per_atom": 2.9, "centre_eV": -4.42, "lower_mark_eV": -6.8, "upper_mark_eV": -0.7}}, "states_at_the_fermi_level_per_eV_per_atom": 0.28, "mean_states_per_eV_per_atom_in_ranges_from_the_fermi_level": {"−1.5 to 0 eV": 0.5, "−0.3 to 0 eV": 0.37, "0 to 0.3 eV": 0.22, "0 to 1.5 eV": 0.39}, "shares_at_the_fermi_level_percent": {"Sc 3d": 31, "Pt 5d": 25, "Ga 4p": 15, "Ge 4p": 11, "Ga 4s": 1, "Ge 4s": 1, "the rest": 15}, "states_at_the_fermi_level_per_eV_per_atom_of_its_element": {"Sc 3d": 0.35, "Pt 5d": 0.14, "Ga 4s": 0.029, "Ga 4p": 0.33, "Ge 4s": 0.028, "Ge 4p": 0.25}}, "structure": {"cell": {"a": 7.178, "b": 3.531, "c": 10.458}, "sites": [["Sc", "2a", 0, 0, 0], ["Sc", "2b", 0.5, 0, 0.0726], ["Pt", "4c", 0.2022, 0, 0.6658], ["Pt", "4c", 0.2994, 0, 0.4075], ["Ga", "2a", 0, 0, 0.2788], ["Ge", "2b", 0.5, 0, 0.7942]], "relaxed_in": "r²SCAN", "starting_structure": "a calculated one from the Open Quantum Materials Database"}, "ground_state": {"method": "r²SCAN", "program": "our DFT code", "energy_above_hull_meV_per_atom": 5, "magnetic_order": "none"}, "notes_on_the_results": {"notes": ["Within 1.5 eV of the Fermi level the density of states, per eV and atom and averaged over about 0.1 eV, is highest (0.81) at +1.35 eV. Within 1.5 eV of the Fermi level it is lowest (0.21) at +0.20 eV."]}, "run_times": {"this_property": ["Our DFT code, r²SCAN single point with density of states (8 atoms, 605 k-points, 3,600-point k-mesh for the density of states): 54 s on 16 vCPUs (AMD EPYC)."]}}